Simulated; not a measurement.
{"material": "amorphous Fe₇₂Co₁₈B₁₀", "nominal_atomic_percent": {"B": 10.0, "Co": 18.0, "Fe": 72.0}, "how_its_cells_were_made": "The learned potential PET-OMat-S 1.0 cooled 4 melts of about 100 atoms (starting temperature 2800 to 2900 K) at 77 to 80 K/ps, with its pressure corrected to DFT's, to 45% of their starting temperature, and then to 300 K in a few ps. VASP, in r²SCAN at one k-point, with collinear spin from a ferromagnetic start, then relaxed each glass's atoms and volume at 0 K. So fast a quench leaves more disorder than a real glass has, and the composition may really crystallise or unmix.", "cell": "Number 3 of 4. One cell's values scatter about the glass's.", "atoms_in_the_cell": {"B": 10, "Co": 18, "Fe": 72}, "structure": {"method": "A learned potential's quench, relaxed in r²SCAN by VASP.", "cubic_cell_side_angstrom": 10.396, "positions_angstrom": {"B": [[9.2, 3.92, 5.73], [0.72, 8.25, 6.24], [4.81, 8.37, 8.1], [3.79, 7.19, 9.19], [3.27, 2.31, 0.76], [5.74, 7.02, 1.14], [10.03, 6.67, 10.12], [7.95, 0.04, 6.98], [2.79, 7.93, 3.73], [4.23, 3.97, 3.4]], "Co": [[3.01, 3.87, 10.0], [7.04, 1.58, 8.13], [9.3, 6.5, 2.38], [4.59, 7.82, 2.57], [2.62, 3.31, 7.37], [2.27, 0.67, 1.45], [4.82, 1.57, 7.25], [7.25, 7.58, 5.03], [6.71, 7.49, 7.23], [1.12, 5.46, 0.45], [9.36, 0.22, 8.36], [6.85, 1.28, 5.29], [4.41, 0.43, 5.08], [6.94, 7.17, 2.8], [0.84, 2.58, 3.0], [2.77, 4.34, 1.97], [8.43, 6.69, 8.78], [5.47, 5.33, 2.37]], "Fe": [[9.35, 1.93, 1.57], [6.85, 5.23, 8.13], [9.02, 3.95, 7.84], [4.79, 6.35, 7.59], [7.46, 9.25, 8.89], [0.73, 4.73, 6.59], [9.06, 8.48, 6.94], [8.47, 5.85, 6.34], [0.2, 10.35, 6.06], [6.1, 9.65, 6.58], [0.28, 6.72, 7.8], [5.58, 1.27, 3.0], [8.07, 7.71, 0.56], [4.83, 2.39, 9.49], [0.76, 8.79, 3.78], [2.43, 1.2, 6.44], [0.65, 1.78, 8.0], [1.82, 0.82, 4.15], [4.99, 5.19, 9.91], [1.1, 2.62, 0.48], [9.16, 2.2, 9.56], [1.63, 7.57, 9.78], [0.17, 0.01, 2.1], [2.68, 5.52, 8.55], [3.35, 5.27, 6.1], [3.77, 9.89, 7.33], [0.57, 2.59, 5.5], [7.91, 5.22, 3.89], [9.74, 0.85, 4.08], [7.08, 3.58, 6.13], [2.24, 3.98, 4.4], [8.93, 1.82, 6.43], [7.57, 3.44, 1.78], [8.29, 9.72, 5.05], [8.68, 2.93, 3.98], [4.33, 2.9, 5.32], [1.41, 6.37, 2.74], [3.51, 6.52, 0.8], [5.11, 3.23, 1.36], [1.74, 6.76, 5.14], [2.68, 7.61, 7.31], [8.7, 10.11, 0.51], [6.13, 9.38, 3.89], [9.67, 7.27, 4.83], [4.9, 3.96, 7.6], [3.69, 5.99, 3.76], [6.19, 3.44, 3.82], [5.39, 10.34, 9.12], [1.34, 9.54, 7.94], [4.51, 0.64, 0.91], [3.43, 2.1, 2.93], [6.26, 9.3, 1.24], [3.66, 9.83, 3.2], [0.78, 4.02, 8.94], [2.3, 8.64, 1.62], [7.12, 5.51, 0.62], [9.8, 8.53, 9.3], [6.97, 3.44, 9.65], [0.03, 8.17, 1.21], [9.19, 4.71, 10.19], [7.76, 0.66, 2.77], [0.0, 4.89, 4.3], [6.85, 1.33, 0.45], [2.79, 1.2, 9.16], [5.95, 7.45, 9.6], [0.78, 10.35, 10.16], [3.39, 9.17, 9.76], [4.53, 7.89, 5.38], [10.05, 4.31, 2.05], [5.77, 5.57, 5.39], [2.43, 9.25, 5.46], [8.62, 8.81, 2.83]]}}, "density": {"method": "The volume that VASP's r²SCAN gave after the learned potential's quench.", "known_error": "Against 31 measured amorphous metals it was 3% high on average, and its root-mean-square error in a change was 9%.", "g_per_cm3": 7.67}}